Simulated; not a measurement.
{"material": "amorphous SiO₂/largely crystalline HfO₂ with an oxide layer of 75% Sr and 25% Sn", "family": "dipole layers between amorphous silica and largely crystalline hafnia", "design": {"dopant": "Sr", "codopant": "Sn", "share": 25}, "added_cations_1e14_per_cm2": {"Sn": 1.81, "Sr": 5.44}, "method": "Learned potentials made this structure. NEP89 quenched the two films, and PET-MAD relaxed them, and then, with every mass set to 25 u, melted the middle of the stack at 5000 K, held it at 3200 K for 4.5 ps, cooled it to 1400 K in 9 ps and then to 100 K, and relaxed it. r²SCAN at 500 eV (PAW, Γ point, dipole correction) then relaxed it for up to 12 steps, towards 0.12 eV/Å. Atoms tagged 0 stayed where the potentials put them, and those tagged 2 moved as one body. The undoped stacks' and crystalline oxides' values were calculated beforehand in the DFT code, with the same PAW files. A threshold shift is the vacuum step of a blank, which is the same stack with a layer of HfO₂, less this stack's.", "check_against_measurements": "This method missed its check: for six elements, differences between mean shifts were 0.32 V off, where 0.25 was allowed and predicting no change gives 0.44. That supports a large change's direction, and not its size. The other quantities are unchecked. No measured shift was compared for Sn. Measured with Sr alone, in other stacks: the most negative of five caps of unknown dose (Kirsch et al., Applied Physics Letters, 2008), whose shifts were 0.25 to 0.6 V in size (Sivasubramani et al., VLSI Symposium 2007).", "limits": "There is no silicon channel, gate metal or fixed charge, and the layer was put at the interface by hand. The potentials have no explicit long-range electrostatics. PET-MAD's energies favour large dipoles more than r²SCAN's do, so it probably exaggerates differences between layers. The slab's free faces can set its gap. The melt's height is fixed by an assumed volume for each oxide, which the added thickness mostly repeats.", "note": "This is one small glass. Its step scatters from glass to glass by 0.6 to 1.2 V, depending on the layer, so only the mean of many is a prediction. A state's shares are as the DFT code divides it among the atoms, and another division would give other shares.", "zero_of_the_shifts": "The blank only adds HfO₂ to HfO₂, which should shift nothing, yet its vacuum step lies 0.26 ± 0.05 V from that of the stack with no layer, for an unknown cause. So the zero of these shifts is unsure by about that much, and those from the blank were mostly more negative than the measured ones.", "threshold_shift_of_all_cells_V": {"mean": -0.89, "standard_error": 0.088, "cells": 121, "mean_from_the_stack_with_no_layer": -0.623}, "r2SCAN": {"vacuum_step_hafnia_less_silica_eV": -1.435, "slab_gap_eV": 3.648, "highest_filled_state_shares": {"O": 0.94, "Si": 0.03, "Hf": 0.0, "Sr": 0.02, "Sn": 0.0}, "lowest_empty_state_shares": {"O": 0.53, "Si": 0.02, "Hf": 0.19, "Sr": 0.03, "Sn": 0.24}, "threshold_shift_V": 0.419, "largest_force_left_eV_per_angstrom": 0.074, "dopants": {"Sn": {"effective_coordination_number": 6.29, "oxygen_bond_angstrom": 2.109, "share_of_its_oxygens_on_Si": 0.23, "share_of_its_oxygens_on_Hf": 0.85}, "Sr": {"effective_coordination_number": 5.74, "oxygen_bond_angstrom": 2.553, "share_of_its_oxygens_on_Si": 0.68, "share_of_its_oxygens_on_Hf": 0.4}}, "Si_O_Si_bridges": 42, "oxygens_on_one_Si": 12, "O_O_bonds": 0}, "structure_from_the_learned_potentials": {"cell_angstrom": [10.5, 10.5, 29.0], "elements": "O Si O O O Si Si Si Si O O Si O O O O Si O O O O O O Si O Si O O O O O Si O O O O Si O O Si O O Si O Si Si O O O Si Si Si Si O Si Si O Si O O O Si Si O O O O O O O O O O Hf O O O Hf Hf Hf O O O Hf O O O O Hf Hf Hf Hf O Hf Hf O O O O O Hf Hf O O O Hf Hf Hf O O O O O O O Hf O O O O O O O Hf O O Hf Hf Hf O O Hf O O O O Hf O O O O O O Hf O Sr O O O O O O O O Sn O Sr Sr Sr Sn Sr Sr", "tags": "100111011111110000011000110101110111101010111000010100011101000001110001222211122121211111112122112221212221222211121112211212122111221122112212111111111111111111", "positions_angstrom": [[2.984, 8.606, 11.783], [4.524, 10.298, 5.825], [1.972, 4.996, 6.371], [3.24, 10.423, 9.826], [1.339, 3.037, 12.92], [2.752, 2.611, 12.332], [3.104, 3.962, 6.941], [9.573, 6.757, 13.66], [5.904, 9.046, 11.1], [9.922, 6.727, 10.525], [8.198, 6.38, 12.88], [9.828, 9.972, 13.904], [2.674, 0.925, 12.13], [9.454, 4.429, 11.71], [4.598, 0.019, 7.463], [3.506, 0.895, 5.161], [0.924, 6.164, 6.836], [7.426, 4.479, 6.218], [9.435, 8.549, 8.535], [9.644, 5.944, 15.045], [5.003, 10.254, 11.802], [1.912, 10.171, 6.766], [0.801, 6.593, 8.405], [9.848, 1.529, 6.169], [9.741, 8.332, 13.895], [3.876, 7.11, 11.858], [3.828, 8.836, 5.6], [7.771, 1.513, 11.87], [4.62, 3.964, 6.274], [3.862, 2.768, 13.512], [1.325, 4.893, 10.476], [9.636, 7.032, 8.974], [3.237, 8.404, 8.119], [7.073, 4.98, 10.775], [3.564, 9.662, 15.01], [6.235, 9.845, 14.705], [3.395, 10.185, 11.425], [7.57, 10.186, 7.418], [7.385, 3.948, 13.345], [2.565, 8.672, 6.645], [9.702, 10.388, 12.307], [9.697, 3.078, 6.575], [7.909, 4.904, 12.179], [5.423, 7.627, 11.704], [4.983, 9.276, 15.608], [2.15, 1.126, 6.044], [9.974, 0.565, 7.482], [9.91, 5.659, 6.452], [6.497, 2.114, 6.805], [2.913, 4.709, 10.047], [7.138, 0.727, 6.234], [8.411, 0.176, 11.323], [8.919, 4.444, 6.924], [8.658, 4.427, 8.542], [4.135, 9.626, 8.747], [7.33, 5.104, 9.176], [5.461, 9.082, 9.526], [0.137, 5.52, 11.342], [6.092, 4.233, 8.42], [0.779, 10.335, 14.439], [2.488, 2.455, 6.94], [8.942, 10.105, 8.3], [6.124, 3.7, 6.877], [1.508, 7.546, 6.162], [8.492, 1.073, 5.389], [3.611, 6.085, 10.599], [8.848, 0.266, 9.765], [7.966, 6.616, 8.835], [3.309, 4.565, 8.406], [6.03, 0.002, 5.289], [0.724, 1.404, 5.312], [3.281, 3.366, 10.928], [3.633, 2.733, 22.021], [5.383, 3.85, 22.302], [0.136, 5.26, 21.82], [5.376, 5.221, 23.771], [8.831, 6.622, 20.016], [7.189, 0.326, 19.727], [7.094, 5.408, 19.635], [7.136, 1.267, 23.412], [7.133, 0.01, 21.83], [0.224, 1.582, 18.092], [1.882, 10.47, 23.784], [5.216, 2.856, 18.016], [7.13, 7.984, 22.012], [5.315, 9.368, 20.116], [1.875, 9.363, 20.169], [1.836, 6.676, 16.378], [1.706, 7.886, 18.07], [3.6, 0.072, 19.58], [0.016, 5.507, 19.782], [1.89, 2.776, 18.494], [3.621, 5.261, 21.82], [8.979, 2.794, 18.284], [8.886, 3.848, 22.305], [8.88, 5.223, 23.772], [0.257, 4.124, 18.357], [5.36, 4.155, 20.17], [8.888, 10.471, 23.782], [5.383, 10.471, 23.785], [5.38, 9.101, 22.312], [3.63, 5.323, 19.789], [3.63, 0.009, 21.828], [10.307, 6.571, 17.933], [0.135, 2.734, 22.023], [3.626, 6.512, 23.406], [1.883, 3.851, 22.308], [0.188, 0.173, 19.691], [0.135, 0.011, 21.824], [0.129, 7.985, 22.015], [5.387, 2.414, 23.831], [1.875, 7.664, 23.835], [8.876, 4.104, 20.071], [5.113, 6.612, 19.399], [9.224, 3.724, 16.414], [3.634, 1.264, 23.412], [1.932, 6.542, 19.515], [3.455, 8.896, 18.219], [8.902, 1.4, 19.908], [1.886, 2.413, 23.839], [5.381, 7.661, 23.834], [8.983, 9.352, 20.152], [1.959, 1.345, 19.945], [7.128, 6.514, 23.401], [5.444, 10.084, 16.98], [7.126, 5.26, 21.816], [7.549, 10.201, 16.31], [8.881, 9.102, 22.308], [0.135, 1.262, 23.412], [5.157, 7.713, 16.192], [3.622, 4.135, 18.172], [8.867, 8.041, 18.434], [7.137, 2.735, 22.018], [8.876, 7.664, 23.832], [8.617, 8.617, 16.484], [1.919, 4.055, 20.208], [1.879, 9.102, 22.309], [3.628, 7.984, 22.021], [7.212, 9.309, 18.403], [7.685, 1.292, 17.635], [1.88, 5.222, 23.782], [8.884, 2.414, 23.838], [5.467, 1.36, 19.477], [0.129, 6.516, 23.405], [3.435, 1.528, 17.868], [7.298, 5.058, 15.909], [0.198, 9.193, 18.195], [7.071, 3.916, 18.231], [5.404, 3.264, 16.108], [7.442, 9.342, 11.388], [1.721, 3.611, 16.226], [3.527, 6.474, 13.269], [0.415, 6.277, 12.786], [7.214, 6.72, 18.04], [5.465, 8.207, 18.216], [8.716, 0.371, 14.707], [9.594, 2.519, 13.392], [2.428, 1.322, 15.269], [1.949, 8.12, 14.225], [0.333, 5.074, 16.469], [6.029, 1.682, 13.461], [3.617, 4.751, 15.092]]}, "structure_after_r2SCAN": {"cell_angstrom": [10.5, 10.5, 29.0], "elements": "O Si O O O Si Si Si Si O O Si O O O O Si O O O O O O Si O Si O O O O O Si O O O O Si O O Si O O Si O Si Si O O O Si Si Si Si O Si Si O Si O O O Si Si O O O O O O O O O O Hf O O O Hf Hf Hf O O O Hf O O O O Hf Hf Hf Hf O Hf Hf O O O O O Hf Hf O O O Hf Hf Hf O O O O O O O Hf O O O O O O O Hf O O Hf Hf Hf O O Hf O O O O Hf O O O O O O Hf O Sr O O O O O O O O Sn O Sr Sr Sr Sn Sr Sr", "tags": "100111011111110000011000110101110111101010111000010100011101000001110001222211122121211111112122112221212221222211121112211212122111221122112212111111111111111111", "positions_angstrom": [[3.039, 8.534, 11.712], [4.524, 10.298, 5.825], [1.972, 4.996, 6.371], [3.251, 10.424, 9.827], [1.344, 3.013, 12.767], [2.765, 2.574, 12.226], [3.104, 3.962, 6.941], [9.654, 6.671, 13.523], [5.945, 9.021, 11.065], [9.884, 6.635, 10.477], [8.243, 6.31, 12.812], [9.99, 9.872, 13.712], [2.707, 0.868, 12.134], [9.452, 4.335, 11.617], [4.598, 0.019, 7.463], [3.506, 0.895, 5.161], [0.924, 6.164, 6.836], [7.426, 4.479, 6.218], [9.435, 8.549, 8.535], [9.757, 5.832, 14.892], [5.037, 10.214, 11.78], [1.912, 10.171, 6.766], [0.801, 6.593, 8.405], [9.848, 1.529, 6.169], [9.865, 8.24, 13.68], [3.944, 7.057, 11.787], [3.828, 8.836, 5.6], [7.848, 1.451, 11.923], [4.62, 3.964, 6.274], [3.891, 2.754, 13.378], [1.326, 4.816, 10.36], [9.628, 7.023, 8.942], [3.237, 8.404, 8.119], [7.068, 4.989, 10.73], [3.752, 9.428, 14.644], [6.434, 9.517, 14.379], [3.428, 10.131, 11.416], [7.57, 10.186, 7.418], [7.389, 3.905, 13.258], [2.565, 8.672, 6.645], [9.822, 10.314, 12.141], [9.697, 3.078, 6.575], [7.932, 4.849, 12.096], [5.486, 7.581, 11.64], [5.147, 8.972, 15.242], [2.15, 1.126, 6.044], [9.974, 0.565, 7.482], [9.91, 5.659, 6.452], [6.497, 2.114, 6.805], [2.925, 4.668, 10.009], [7.138, 0.727, 6.234], [8.459, 0.144, 11.286], [8.919, 4.444, 6.924], [8.658, 4.427, 8.542], [4.135, 9.626, 8.747], [7.323, 5.121, 9.138], [5.468, 9.074, 9.502], [0.14, 5.412, 11.234], [6.092, 4.233, 8.42], [0.942, 10.175, 14.258], [2.488, 2.455, 6.94], [8.942, 10.105, 8.3], [6.124, 3.7, 6.877], [1.508, 7.546, 6.162], [8.492, 1.073, 5.389], [3.628, 6.038, 10.55], [8.829, 0.315, 9.726], [7.954, 6.622, 8.763], [3.309, 4.565, 8.406], [6.03, 0.002, 5.289], [0.724, 1.404, 5.312], [3.301, 3.302, 10.83], [3.791, 2.397, 21.627], [5.541, 3.513, 21.908], [0.294, 4.923, 21.426], [5.534, 4.884, 23.377], [8.954, 6.33, 19.659], [7.336, 0.046, 19.369], [7.222, 5.133, 19.271], [7.294, 0.93, 23.018], [7.292, -0.326, 21.436], [0.358, 1.321, 17.711], [2.04, 10.134, 23.39], [5.424, 2.521, 17.645], [7.288, 7.647, 21.619], [5.471, 9.033, 19.729], [2.013, 9.0, 19.756], [2.03, 6.37, 16.147], [1.861, 7.627, 17.854], [3.768, -0.215, 19.185], [0.131, 5.225, 19.427], [2.046, 2.496, 18.091], [3.779, 4.924, 21.426], [9.107, 2.524, 17.903], [9.045, 3.512, 21.911], [9.038, 4.887, 23.378], [0.389, 3.856, 18.001], [5.52, 3.833, 19.786], [9.046, 10.134, 23.388], [5.542, 10.135, 23.391], [5.539, 8.765, 21.918], [3.785, 4.992, 19.397], [3.788, -0.327, 21.434], [10.462, 6.323, 17.618], [0.294, 2.397, 21.629], [3.785, 6.175, 23.012], [2.042, 3.514, 21.915], [0.334, -0.105, 19.297], [0.293, -0.325, 21.43], [0.287, 7.649, 21.622], [5.545, 2.077, 23.438], [2.034, 7.328, 23.441], [9.016, 3.798, 19.691], [5.25, 6.301, 19.016], [9.387, 3.462, 16.007], [3.792, 0.928, 23.018], [2.073, 6.206, 19.22], [3.615, 8.598, 17.845], [9.057, 1.11, 19.51], [2.044, 2.077, 23.445], [5.539, 7.325, 23.44], [9.135, 9.057, 19.775], [2.11, 1.002, 19.531], [7.286, 6.178, 23.007], [5.573, 9.78, 16.633], [7.284, 4.923, 21.422], [7.667, 9.936, 15.985], [9.039, 8.765, 21.914], [0.293, 0.926, 23.018], [5.29, 7.406, 15.844], [3.838, 3.85, 17.751], [9.016, 7.774, 18.068], [7.295, 2.398, 21.624], [9.035, 7.327, 23.439], [8.738, 8.35, 16.133], [2.116, 3.693, 19.805], [2.037, 8.765, 21.915], [3.787, 7.648, 21.628], [7.369, 9.061, 18.042], [7.696, 1.093, 17.31], [2.038, 4.885, 23.388], [9.042, 2.078, 23.445], [5.583, 1.043, 19.164], [0.287, 6.179, 23.012], [3.611, 1.24, 17.497], [7.425, 4.923, 15.591], [0.344, 8.936, 17.811], [7.231, 3.701, 17.837], [5.603, 2.895, 15.745], [7.489, 9.312, 11.321], [1.875, 3.35, 15.952], [3.628, 6.384, 13.185], [0.483, 6.153, 12.662], [7.343, 6.485, 17.694], [5.623, 7.922, 17.855], [8.892, 0.248, 14.553], [9.651, 2.476, 13.417], [2.651, 1.104, 14.972], [2.005, 7.932, 14.101], [0.495, 4.825, 16.156], [6.055, 1.683, 13.422], [3.778, 4.66, 14.974]]}, "run_times": ["melt and quench of 2 cells with the learned potential PET-MAD, 64 runs (162 atoms): 2,131 to 4,715 s each on 4 vCPUs (AMD EPYC, Intel Xeon).", "r²SCAN relaxation, 127 runs (162 atoms): 116 to 2,075 s each on 16 vCPUs (AMD EPYC, Intel Xeon).", "HSE06 single point, 3 runs (162 atoms): 518 to 958 s each on 16 vCPUs (AMD EPYC)."]}